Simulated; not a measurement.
{"formula": "ErPt2", "space_group": "Fd-3m", "property": "relaxed structure and ground state", "method": {"name": "HSEsol", "program": "our DFT code", "in_general": "The crystal is relaxed with density functional theory in our DFT code, a plane-wave PAW code, using HSEsol, a hybrid of PBEsol with a quarter of exact exchange at short range, with spin. DFT starts from a learned potential's guess (PET-MAD or PET-OMat) where that lies near the starting structure, and from the starting structure too where the guess goes far. A few collinear magnetic orders are tried wherever a moment survives, and the relaxation keeps the starting symmetry unless such an order lowers it. All this is at 0 K, for perfectly ordered crystals, without zero-point energy, spin–orbit coupling, a Hubbard U or long-range dispersion forces. Here r²SCAN relaxes each crystal first and searches its magnetic orders. HSEsol then relaxes it again on a coarser k-mesh, and its energy is corrected to the usual mesh by the change that r²SCAN shows between the two. In HSE06, where we tested it, that leaves an error of about 2 meV per atom in an insulator, and up to 20 in a metal. Where both functionals give a crystal no moments and a gap of over 0.15 eV, and r²SCAN shows that the coarser mesh displaces its structure, that is corrected in the same way.", "caveats": ["Holding 4f in the core can leave false steps in formation energy against La and Lu, which keep it in the valence. We haven't measured them in HSEsol. A frozen 4f shell overstates the lanthanides' contraction. In our r²SCAN tests against measured cells, insulators' volumes were typically 2% too large with Pr or Nd and 1 to 2% too small with Dy to Tm, against 0.5% too large with Y, La or Lu.", "HSEsol keeps HSE06's screening length, which HSE06's authors chose partly by its agreement with 13 solids' measured band gaps.", "Our PAW files hold the 4f electrons of Er in the core, as those of a trivalent ion, so its 4f moments and levels are left out unless a method treats that shell by name."]}, "notes": ["Er is calculated as trivalent, with its 4f electrons held in the core, so their moment and levels are left out. Its PAW file is pslibrary's, regenerated by Quantum ESPRESSO 7.5's atomic code with an added f projector that was set by agreement with VASP.", "Holding 4f in the core can leave false steps in formation energy against La and Lu, which keep it in the valence. We haven't measured them in HSEsol. A frozen 4f shell overstates the lanthanides' contraction. In our r²SCAN tests against measured cells, insulators' volumes were typically 2% too large with Pr or Nd and 1 to 2% too small with Dy to Tm, against 0.5% too large with Y, La or Lu.", "HSEsol began from r²SCAN's result, and ran on a coarser k-mesh. Its energy is corrected to the usual mesh by the change that r²SCAN shows between the two, which in a metal leaves it uncertain by 5 to 20 meV per atom."], "structure": {"origin_choice": 2, "cell": {"a": 7.529}, "sites": [["Er", "8a", 0.125, 0.125, 0.125], ["Pt", "16d", 0.5, 0.5, 0.5]], "relaxed_in": "HSEsol", "starting_structure": "a measured one from the Crystallography Open Database", "before_relaxation": {"space_group": "Fd-3m", "origin_choice": 2, "cell": {"a": 7.575}, "sites": [["Er", "8a", 0.125, 0.125, 0.125], ["Pt", "16d", 0.5, 0.5, 0.5]]}}, "values": {"volume_Å3_per_atom": 17.78, "density_g_per_cm3": 17.35, "band_gap_eV": 0.0, "magnetic_order_without_4f_moments": "none"}, "measured": ["Measured at an unlisted temperature: a = 7.575 Å (Transactions of the Metallurgical Society of AIME 236, 1509, 1966; COD 1524291). The relaxed volume is 1.8% smaller."], "notes_on_the_results": {"notes": ["Relaxed ErPt₂: space group Fd-3m, 6 atoms in the primitive cell, 17.78 Å³ per atom, 17.35 g/cm³", "Neighbours: Er has 12 Pt at 3.12 Å and 4 Er at 3.26 Å. Pt has 6 Pt at 2.66 Å and 6 Er at 3.12 Å [icosahedron].", "Formation energy: −1.253 eV per atom, from hcp Er (space group P6_3/mmc) and fcc Pt (space group Fm-3m, ferromagnetic in the lowest state that our search found in HSEsol, unlike the real metal).", "Magnetism: no moments. Er's 4f moment is left out, since its 4f electrons are held in the core. No lower state with moments came from a search in r²SCAN, or from a start with high spins in HSEsol.", "r²SCAN had relaxed the crystal to 18.29 Å³ per atom.", "Band gap (HSEsol): none, so it is a metal."]}, "run_times": {"this_calculation": ["Our DFT code, r²SCAN single point, 13 runs: from 3 s (6 atoms, 5×5×5 k-mesh) to 21 s (12 atoms, 256 k-points, spin-polarised, light settings) on 4 vCPUs (Intel Xeon), summing to 1.7 min.", "Our DFT code, r²SCAN single point (12 atoms, 216 k-points, spin-polarised, light settings): 21 s on 16 vCPUs (Intel Xeon).", "Our DFT code, r²SCAN relaxation (6 atoms, 7×7×7 k-mesh, 5 steps): 7 s on 4 vCPUs (Intel Xeon).", "Our DFT code, HSEsol single point, 3 runs (6 atoms, 5×5×5 k-mesh): from 24 s to 62 s (spin-polarised) on 16 vCPUs, summing to 2.3 min.", "Our DFT code, HSEsol relaxation (6 atoms, 5×5×5 k-mesh, 5 steps): 58 s on 16 vCPUs (AMD EPYC).", "Together these used 66 vCPU-minutes."]}}